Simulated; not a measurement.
{"formula": "Sc4Bi3", "space_group": "I-43d", "property": "magnetic ordering temperature, exchange couplings and magnons", "method": {"name": "r²SCAN linear response, with a classical Monte Carlo", "program": "The DFT code and UppASD 6.0.2"}, "notes": ["The spins are turned slightly, with all the electrons free to relax, and the energy is mapped on E = −Σ J e·e over pairs of unit vectors, so a positive J favours parallel spins.", "The Curie–Weiss temperature is much rougher than an ordering temperature, and can have the wrong sign where couplings compete.", "A coupling's neighbours are the number of such pairs that an atom of its first site has, on average.", "The values leave out spin–orbit coupling.", "The remaining notes are on the crystal's structure and ground state.", "r²SCAN+rVV10 can give a metal moments that are too large, or that the real one lacks, and can choose the wrong order."], "caution": "Some of these results are doubtful; see the notes after them.", "structure": {"cell": {"a": 8.872}, "sites": [["Sc", "16c", 0.0793, 0.0793, 0.0793], ["Bi", "12a", 0.375, 0, 0.25]], "relaxed_in": "r²SCAN+rVV10", "starting_structure": "a calculated one, made by putting other elements into a structure from the Materials Project or the Crystallography Open Database and relaxing it with the learned potential PET-OMat"}, "values": {"curie_temperature_K": 550, "mean_field_temperature_K": 743, "curie_weiss_temperature_K": 743, "model_keeps_the_order": true, "magnon_bandwidth_meV": 835, "spin_wave_stiffness_meV_Å2": 1160, "exchange_stiffness_pJ_per_m": 8.0, "mean_spins_with_what_they_induce_μB": {"Sc": 0.75}, "chief_couplings": [{"pair": "Sc–Sc", "distance_Å": 3.34, "neighbours": 3, "J_meV": 41.3}, {"pair": "Sc–Sc", "distance_Å": 3.84, "neighbours": 2, "J_meV": 11.9}, {"pair": "Sc–Sc", "distance_Å": 4.33, "neighbours": 6, "J_meV": 5.8}, {"pair": "Sc–Sc", "distance_Å": 5.75, "neighbours": 6, "J_meV": 1.5}, {"pair": "Sc–Sc", "distance_Å": 6.01, "neighbours": 3, "J_meV": -1.7}, {"pair": "Sc–Sc", "distance_Å": 7.68, "neighbours": 2, "J_meV": 2.9}, {"pair": "Sc–Sc", "distance_Å": 7.68, "neighbours": 6, "J_meV": -0.7}]}, "ground_state": {"method": "r²SCAN+rVV10", "program": "dft", "energy_above_hull_meV_per_atom": null, "magnetic_order": "ferromagnetic"}, "notes_on_the_results": {"notes": ["In this calculation it is a metal.", "All of one atom's couplings add up to: Sc +192 meV. The model fades them out between 12 and 24 Å, and each sum is of the faded ones, though the chief couplings are given whole.", "In the model this order is stable against every small turn, so no spiral, canting or other order lies lower.", "Moments this small change their size as they turn, which the model leaves out, so the temperatures may be wrong by a factor of two or more.", "The magnons are from linear spin-wave theory without anisotropy. The higher magnons would be broadened by the electrons' spin flips. The model holds these small moments at a fixed size, so its magnons may be far off.", "The response is on a k-mesh of 343 points, with a smearing of 0.1 eV.", "A metal's distant couplings converge slowly. In our test on 142 metals of up to 16 atoms, by the force theorem, a k-mesh 1.5 times as fine, with the couplings faded out by 36 Å, changed the mean-field temperature by a median 1%. It changed those stiffnesses and magnon speeds that we would give as values by a median 3%, and one in ten by over 14%, and it reversed the order's stability against small turns in 9 of the metals."]}, "run_times": {"this_property": ["r²SCAN single point (14 atoms, 4×4×4 k-mesh, spin-polarised, light settings): 38 s on 4 vCPUs (AMD EPYC).", "r²SCAN single point with exchange couplings (14 atoms, 7×7×7 k-mesh, spin-polarised): 24 min on 16 vCPUs (Intel Xeon).", "UppASD, classical Heisenberg Monte Carlo temperature scan with the model's ground state and spin waves (8 spins and 5,316 couplings per cell, supercells of some thousands of spins): 4.0 min on 4 vCPUs (Intel Xeon).", "Together these used 6.8 vCPU-hours."]}}